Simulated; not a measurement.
{"formula": "Ba5AuP", "space_group": "P2_1/m", "property": "magnetic ground state among collinear orders", "method": {"name": "r²SCAN+rVV10", "program": "dft", "known_error": "On metals with no moment on V to Ni or in an f shell in our tests, it told rightly whether a magnet has a net moment or is an antiferromagnet in 4 of 7, gave moments to 7 of 18 that have no magnetic order, and made weak magnets' moments several times too large. Its competing phases and elements may have used any of our builds. Put on one zero, their energies agreed within 0.13 meV per atom in nine of ten, but about one magnetic run in fifty ended in another state."}, "notes": ["The moments are spins alone, and a site's is that within a sphere whose radius is about 0.4 of its atom's shortest bond.", "A label such as Ba3 counts that element's sites, in the structure's order.", "The polarisation is averaged over about 0.1 eV, and is negative since it favours the spin of the negative moments.", "The values leave out spin–orbit coupling.", "r²SCAN+rVV10 can give a metal moments that are too large, or that the real one lacks, and can choose the wrong order."], "caution": "Some of these results are doubtful; see the notes after them.", "structure": {"cell": {"a": 8.385, "b": 4.458, "c": 18.32, "beta": 89.16}, "sites": [["Ba", "2e", 0.0398, 0.25, 0.2107], ["Ba", "2e", 0.1236, 0.25, 0.5887], ["Ba", "2e", 0.4074, 0.25, 0.8039], ["Ba", "2e", 0.6053, 0.25, 0.6002], ["Ba", "2e", 0.7822, 0.25, 0.9987], ["Au", "2e", 0.6621, 0.25, 0.3258], ["P", "2e", 0.0901, 0.25, 0.8946]], "relaxed_in": "r²SCAN+rVV10", "starting_structure": "a calculated one from the Alexandria database"}, "values": {"magnetic_order": "ferrimagnetic", "kind_of_order_is_decided_in_this_method": true, "net_moment_μB_per_formula_unit": 0.0, "site_moments_μB": {"Ba3": 0.05, "Au": 0.06}, "spin_polarisation_at_fermi_level_percent": -61, "list_of_orders": [{"order": "weak moments", "energy_meV_per_magnetic_atom": 0}, {"order": "no moments", "energy_meV_per_magnetic_atom": 108}]}, "ground_state": {"method": "r²SCAN+rVV10", "program": "dft", "energy_above_hull_meV_per_atom": 34}, "notes_on_the_results": {"notes": ["By their coarse meshes of k-points, the list's energies can be several meV off.", "The sites' moments are cancelled by an opposed spin that is spread over the other atoms and between them.", "This is the lowest state found from two collinear starts. The list's distances and energies, per Au, are from rougher runs with fewer k-points, on the structure relaxed from parallel spins. With the two compared states relaxed and with the full k-points, the best other state whose large spins aren't parallel, which has no moments, lies 100 meV per Au higher.", "The spin of the positive moments has a gap of 0.07 eV, with the Fermi level within 0.05 eV of its upper edge."]}}